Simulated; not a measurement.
{"formula": "C6H2N14O4", "space_group": "P2_1/c", "property": "relaxed structure and formation energy", "method": {"name": "r²SCAN+rVV10", "program": "dft", "known_error": "On molecular and organic crystals with hydrogen in our tests, none with a Hubbard U, it put 14 formation energies 0.1 eV per atom below their measured enthalpies, and made volumes 5% too small, on average. Its competing phases and elements may have used any of our builds. Put on one zero, their energies agreed within 0.13 meV per atom in nine of ten, but about one magnetic run in fifty ended in another state."}, "notes": ["The hull is built from a list of measured and predicted phases of these elements, in the same method. Most of those were relaxed by a learned potential and then loosely by DFT, which in a few left the potential's cell as it was.", "The cohesive energy is relative to free atoms, and not to free molecules.", "An organic compound can lie far above the hull and still keep, since its bonds change only over high barriers.", "The groups are judged by their atoms' distances, and leave out bonds to metals.", "A label such as C1 counts that element's sites, in the structure's order.", "The formation energy is relative to graphite, H₂ molecules, O₂ molecules and N₂ molecules.", "Our list of phases has no other structure of this formula, so none was compared.", "In a crystal of molecules, the gap in r²SCAN+rVV10 was typically 35 to 45% narrower than by G₀W₀ in our tests."], "structure": {"cell": {"a": 5.019, "b": 9.704, "c": 12.215, "beta": 102.49}, "sites": [["C", "4e", -0.0063, 0.049, 0.4582], ["C", "4e", 0.1804, 0.6515, 0.0158], ["C", "4e", 0.2082, 0.0578, 0.2902], ["H", "4e", 0.4241, 0.6314, 0.3662], ["O", "4e", 0.1347, 0.6907, 0.6452], ["O", "4e", 0.4242, 0.6481, 0.5399], ["N", "4e", 0.0219, 0.1053, 0.2025], ["N", "4e", 0.1523, 0.4983, 0.8881], ["N", "4e", 0.163, 0.1414, 0.1282], ["N", "4e", 0.2528, 0.7198, 0.5705], ["N", "4e", 0.2687, 0.62, 0.9246], ["N", "4e", 0.419, 0.114, 0.1733], ["N", "4e", 0.4608, 0.0616, 0.2745]], "relaxed_in": "r²SCAN+rVV10", "before_relaxation": {"source": "a measured one from the Crystallography Open Database", "space_group": "P2_1/c", "cell": {"a": 5.043, "b": 9.76, "c": 12.363, "beta": 101.06}, "sites": [["C", "4e", 0.0001, 0.0503, 0.4604], ["C", "4e", 0.1594, 0.6543, 0.0111], ["C", "4e", 0.2203, 0.0587, 0.2944], ["H", "4e", 0.403, 0.635, 0.349], ["O", "4e", 0.1017, 0.6883, 0.6376], ["O", "4e", 0.3879, 0.6413, 0.5332], ["N", "4e", 0.0456, 0.1088, 0.2102], ["N", "4e", 0.1537, 0.5002, 0.8889], ["N", "4e", 0.1911, 0.1505, 0.1386], ["N", "4e", 0.2199, 0.7155, 0.5637], ["N", "4e", 0.2567, 0.625, 0.9227], ["N", "4e", 0.4401, 0.1206, 0.1837], ["N", "4e", 0.4727, 0.0626, 0.2806]]}}, "values": {"formation_energy_eV_per_atom": 0.216, "energy_above_hull_meV_per_atom": 616, "cohesive_energy_eV_per_atom": 4.76, "band_gap_eV": 2.51, "gap_is_direct": false, "least_direct_gap_eV": 2.63, "density_g_per_cm3": 1.91, "volume_Å3_per_atom": 11.17, "magnetic_order": "none", "covalent_groups_of_non_metals_per_formula_unit": {"C6H2N14O4": 1}, "dimensions_of_bonding": 0, "is_polar": false, "nearest_neighbours_Å": {"H–N": 1.02, "O–N": 1.22, "N–N": 1.31, "C–N": 1.32}, "neighbours": {"C1": "1 N at 1.37 Å and 2 C at 1.39 and 1.40 Å", "C2": "2 N at 1.32 and 1.43 Å and 1 C at 1.40 Å", "C3": "3 N (1 at 1.32, 1 at 1.34 and 1 at 1.40 Å)", "H": "1 N at 1.02 Å, facing 1 O at 2.13 Å (N–H···O 130°)", "O1 and O2": "1 N at 1.22 to 1.23 Å", "N1, N5 and N7": "1 N at 1.31 to 1.35 Å and 1 C at 1.32 to 1.34 Å (N–N–C 101 to 106°)", "N2": "1 N at 1.35 Å and 2 C at 1.37 and 1.40 Å", "N3": "2 N at 1.31 Å (106° apart)", "N4": "2 O at 1.22 and 1.23 Å (126° apart) and 1 C at 1.43 Å", "N6": "1 H at 1.02 Å and 2 N at 1.31 Å (N–N–N 115°)"}, "lowest_mixture_of_other_formulas": [{"formula": "N2", "space_group": "P4_2/mnm", "share_of_atoms": 0.462, "formation_energy_eV_per_atom": -0.047, "structure_is_from": "the Materials Project"}, {"formula": "C3H3O3N3", "space_group": "C2/c", "share_of_atoms": 0.308, "formation_energy_eV_per_atom": -0.711, "structure_is_from": "the Materials Project"}, {"formula": "CO2", "space_group": "Pa-3", "share_of_atoms": 0.115, "formation_energy_eV_per_atom": -1.384, "structure_is_from": "the Materials Project"}, {"formula": "C", "share_of_atoms": 0.115}], "energy_above_that_mixture_meV_per_atom": 616}, "measured": ["Measured at 173 K: a = 5.043 Å, b = 9.760 Å, c = 12.363 Å and β = 101.06° (Xia et al., ACS applied materials & interfaces, 2019; COD 4517124). The relaxed volume is 2.7% smaller. In the measured cell, the relaxed fractional coordinates put every atom within 0.23 Å of its measured place.", "Measured: volume 11.48 Å³/atom (173 K, diffraction)."], "notes_on_the_results": {"notes": ["DFT reaches this structure both by itself and after a learned potential has taken the relaxation's first steps. No distortion of lower symmetry was looked for, except any that an order of spins or orbitals brings, so the crystal may be unstable against one.", "The strongest bonds, judged by their lengths, form separate C₆H₂O₄N₁₄ groups, and the shortest contact between those is H–O at 2.13 Å. Between atoms other than H it is O–N at 2.90 Å.", "The relaxed crystal is itself among the listed phases, and the Materials Project or the COD lists a sample in its space group.", "No moments survive from a start with parallel spins.", "The band gap is indirect, from Γ to the zone-boundary point k = (0.5, 0, 0). The least direct gap lies at Γ. Here k is in the reciprocal axes of the conventional cell."]}, "run_times": {"relaxation_and_ground_state": ["The learned potential PET-MAD, first guess at the structure, which DFT may not use (52 atoms): 34 s on 4 vCPUs (AMD EPYC).", "r²SCAN+rVV10 single point, 2 runs (52 atoms, 20 k-points, spin-polarised): 22 to 23 s each on 16 vCPUs (Intel Xeon).", "r²SCAN+rVV10 relaxation, 4 runs (52 atoms): from 18 s (72 k-points, 2 steps) to 57 s (20 k-points, 17 steps) on 16 vCPUs (Intel Xeon), summing to 2.1 min.", "r²SCAN+rVV10 single point with band energies, 2 runs (52 atoms, 20 k-points): 14 s (bands at 10 k-points) and 26 s (bands at 53 k-points) on 16 vCPUs (Intel Xeon).", "Together these used 58 vCPU-minutes."]}}